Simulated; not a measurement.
{"formula": "CaMgAu4", "space_group": "C2/m", "property": "Mössbauer parameters", "of": {"nucleus": "197Au"}, "method": {"name": "r²SCAN", "program": "dft", "known_error": "Those of linear gold(I) were 11 to 38% too small, and those of square-planar gold(III) up to 1.9 mm/s off, most of all where the measured one is near zero."}, "notes": ["Spin–orbit coupling is left out, which can move the gradients at and beside Au. In our tests it moved some heavy elements' by next to nothing, and Bi's in Bi₂Se₃ by over half.", "The line was fitted to shifts from −1.47 to +2.45 mm/s, so one outside that range may be further off."], "values": {"sites": {"Au1": {"isomer_shift_mm_per_s": null, "quadrupole_splitting_mm_per_s": -1.61, "Vzz_1e21_V_per_m2": -15.0, "asymmetry": 0.29, "Vzz_axis": "along a"}, "Au2": {"isomer_shift_mm_per_s": null, "quadrupole_splitting_mm_per_s": -1.34, "Vzz_1e21_V_per_m2": -12.6, "asymmetry": 0.22, "Vzz_axis": "along its bonds to Au and Mg"}}}, "structure": {"cell": {"a": 9.448, "b": 3.7, "c": 7.191, "beta": 109.89}, "sites": [["Ca", "2a", 0, 0, 0], ["Mg", "2c", 0, 0, 0.5], ["Au", "4i", 0.3405, 0, 0.206], ["Au", "4i", 0.338, 0, 0.6541]], "relaxed_in": "r²SCAN", "starting_structure": "a calculated one from the Alexandria database"}, "ground_state": {"method": "r²SCAN", "program": "dft", "energy_above_hull_meV_per_atom": 63, "magnetic_order": "none"}, "notes_on_the_results": {"notes": ["The parameters are for atoms at rest. Velocities are for the γ ray of 77.3 keV. The splitting has the sign of eQVzz, for the ground level's tabulated quadrupole moment Q of +547 mb (Stone, IAEA, INDC(NDS)-0833, 2021). A site's number counts its element's sites in the structure's order.", "At Au1 the isomer shift comes out as +4.09 mm/s.", "At Au2 the isomer shift comes out as +3.41 mm/s.", "By Löwdin's projections in the DFT code, Au1's d orbitals hold 9.78 electrons, and dxy + dx²−y² − (dxz + dyz)/2 − dz² is +0.03, with z along the axis of Vzz; Au2's d orbitals hold 9.79 electrons, and dxy + dx²−y² − (dxz + dyz)/2 − dz² is +0.01, with z along the axis of Vzz. These counts move charge from anions to cations, so they compare only between sites with like neighbours, and to about 0.03 electron. A positive imbalance makes Vzz more positive, but uneven p orbitals, which aren't counted, often outweigh it.", "The isomer shift is against a source in Pt, from the density at the nucleus by a straight line that is fitted to the measured shifts of 12 sites. It misses those by nearly a fifth of their range, so the shift isn't given as a value."]}, "run_times": {"this_property": ["r²SCAN single point with electric field gradients (6 atoms, 3,240 k-points): 28 s on 16 vCPUs (Intel Xeon).", "r²SCAN single point with electric field gradients on a coarser k-mesh as a check (6 atoms, 1,728 k-points): 59 s on 4 vCPUs (Intel Xeon).", "r²SCAN single point (6 atoms, 810 k-points): 43 s on 4 vCPUs (AMD EPYC).", "Together these used 14 vCPU-minutes."]}}